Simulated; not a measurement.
{"fragment": "SiN(CH3)2", "formula": "SiC2H6N", "face": "Ti₅Si₃(0001)", "about": "Part of a network of reactions for the thermal atomic layer deposition of Ti5Si3 on itself. The slab was cut from the crystal at rev-vdW-DF2's lattice (a = 7.444, c = 5.105 Å), and is 7.7 Å thick, with its lowest 53% of atoms held and Si and Ti outermost. In rev-vdW-DF2 it had the lowest surface energy of 13 endings of 3 low-index faces that aren't polar, each in its smallest cell, at chemical potentials midway between those of the film's equilibria with its two neighbouring solids. It's a magnet in rev-vdW-DF2, with up to 0.3 μB on an atom, and the learned potentials that proposed its structures take no spin. In rev-vdW-DF2's tests of this slab with Cl, CO and an adatom, a finer k-mesh than the energies' moved an energy of adsorption by up to 0.005 eV (0.2%), and more held layers by 0.08 eV (3.8%), where the percentages are of those energies' mean size. The moments lie in the slab's held underside, and the calculated crystal has none. They vary by a few μB a cell with the method and the k-mesh, at little cost in energy. r²SCAN+rVV10 would make the clean slab a stronger magnet, and 10 meV an atom lower than without spin, but that state isn't used.", "method": "Plane-wave PAW DFT. rev-vdW-DF2 made the structures and vibrations, from starts that learned potentials proposed, and r²SCAN+rVV10, optB88-vdW and RPBE are single points on those structures. optB88-vdW is close kin to rev-vdW-DF2, so their agreement shows little, and RPBE has no dispersion, so it binds large fragments too weakly. A star marks what is adsorbed. Each fragment is alone in its cell on a clean face, where a film that grows is crowded and rough. Energies are electronic, with no zero-point energy unless they say so. The slab is Ti54Si36, with its lowest 48 atoms held, in a cell of 1.44 nm² by 25 Å, with a dipole correction. Its k-mesh is 2×2 shifted for structures and 3×3 shifted for energies, which are extrapolated from a Gaussian smearing of 0.2 eV. Each energy had a search for lower electronic states. rev-vdW-DF2's also tested for a magnet, and the other methods have spin only where it found one. Free molecules and solids were relaxed in rev-vdW-DF2 too, in cells and meshes of their own, and each method has one cutoff for them and the slab. Atoms count as bonded within 1.22 times the sum of their covalent radii plus 0.1 Å, and hollows of different stacking aren't told apart. Wavenumbers are with the slab held still, so by the reduced mass the stretch of a bond to one of its atoms is too low, by up to about half where that atom is much the lighter.", "search": "The learned potential PET-MAD relaxed 112 starts, which were made by docking it at random sites. It then tried 64 changes to the lowest. Another learned potential relaxed 144 more starts. DFT relaxed 2 of the proposed structures.", "known_errors": ["Against 9 binding energies of H, O and small molecules on Ru, Rh and Ir, derived from measurements, the mean absolute error was 0.33 eV (29% of the mean size) in rev-vdW-DF2, 0.49 (43%) in r²SCAN+rVV10, 0.33 (29%) in optB88-vdW and 0.29 (25%) in RPBE. In rev-vdW-DF2, all of them were too strong. RPBE's error is mostly that of NH₃ and two alkanes, which it binds too weakly or not at all. In rev-vdW-DF2, 7 differences between them of over 0.2 eV (0.61 on average) were 25% off, and 100% had the right sign. So rev-vdW-DF2 missed our pass mark (0.2 eV and 25%, with differences under 50% off and 85% right in sign). Trends between faces are barely tested. No measured case had a halogen, a precursor or a large ligand, or was on Mo or a compound.", "A random 75 early fragments were searched again, about three times as hard and from another seed. In rev-vdW-DF2 that found a state over 0.1 eV lower (3% of a mean formation energy) in 6 of them, by at most 0.8 eV. The larger ones among them had had about 50 to 65 starts on PET-MAD, where later ones have 112."], "formation_energy_eV": {"reaction": "2 CH4(g) + NH3(g) + SiH4(g) → SiN(CH3)2* + 4.5 H2(g)", "rev-vdW-DF2": 0.02, "r²SCAN+rVV10": 0.33, "optB88-vdW": 0.07, "RPBE": 1.52, "range": "1.50 eV, 309% of their mean size (0.31 eV without RPBE)", "signs": "too near zero to tell"}, "in_rev-vdW-DF2": {"bonded": "N to 1 Ti; Si to 1 Si and 3 Ti", "bonds_to_the_slab_Å": {"N5–Ti(s)": [2.25], "Si10–Ti(s)": [2.4, 2.54, 2.97], "Si10–Si(s)": [2.74]}, "own_bonds_Å": {"C1–N5": 1.48, "N5–C6": 1.48, "N5–Si10": 1.82}, "bader_charge_e": -0.64, "bader_charges_e": {"C1": 0.3, "N5": -1.4, "C6": 0.29, "Si10": 0.09}, "work_function_eV": {"clean": 4.54, "with_it": 4.13}, "d_band_centre_of_the_bonded_atoms_when_clean_eV": 0.95, "moment_of_the_cell_μB": {"clean": 2.07, "with_it": 0.39}, "largest_move_of_a_slab_atom_Å": 0.24, "wavenumbers_cm-1": "79 87 119 178 213 224 248 257 312 351 434 592 909 1004 1077 1097 1127 1206 1384 1411 1421 1428 1437 1448 2907 2910 2971 2975 3021 3027", "poses_and_their_eV_above_it_on_the_structures_mesh": [["N to 1 Ti; Si to 1 Si and 3 Ti", 0.0], ["N to 1 Ti; Si to 3 Ti", 0.05]], "structure_Å": "C1 0.00 0.00 3.00; H2 0.09 -0.30 4.06; H3 0.99 0.25 2.60; H4 -0.63 0.90 2.93; N5 -0.62 -1.10 2.21; C6 -1.86 -1.51 2.90; H7 -2.35 -2.33 2.36; H8 -1.63 -1.84 3.93; H9 -2.55 -0.66 2.95; Si10 0.51 -2.42 1.64; Ti(s) -0.66 -0.92 -0.04; Ti(s) 1.08 -3.88 -0.16; Ti(s) 2.45 -1.16 -0.21; Si(s) -1.43 -3.41 -0.02"}, "doubts": ["Some of these results are doubtful; see the notes after them."], "notes_on_the_results": {"doubts": ["It has no spin in r²SCAN+rVV10, which would make the slab a stronger magnet. Its energy includes rev-vdW-DF2's change with spin less the clean slab's, of -0.01 eV.", "It had the program's warning on its electronic state: unconfirmed state."]}, "run_times": ["a search for a fragment's poses with the learned potential PET-MAD (100 atoms): 600 s on 16 vCPUs (Intel Xeon).", "relaxations with a learned potential, and not DFT (100 atoms): 13 s on one shared H100.", "rev-vdW-DF2 relaxation of a slab, 3 runs (90 to 100 atoms): 360 to 1,909 s each on 16 vCPUs (AMD EPYC, Intel Xeon).", "rev-vdW-DF2 single point on a slab, with a search for lower electronic states, 6 runs (90 to 100 atoms): 38 to 9,352 s each on 16 vCPUs (AMD EPYC, Intel Xeon).", "r²SCAN+rVV10 single point on a slab, with a search for lower electronic states, 2 runs (90 to 100 atoms): 225 to 334 s each on 16 vCPUs (AMD EPYC, Intel Xeon).", "optB88-vdW single point on a slab, with a search for lower electronic states, 2 runs (90 to 100 atoms): 889 to 2,779 s each on 16 vCPUs (AMD EPYC).", "RPBE single point on a slab, with a search for lower electronic states, 2 runs (90 to 100 atoms): 1,175 to 1,220 s each on 16 vCPUs (AMD EPYC).", "rev-vdW-DF2 force constants of an adsorbate by finite differences in the DFT code, 2 runs (100 atoms): 1,181 to 2,229 s each on 16 vCPUs (Intel Xeon)."]}